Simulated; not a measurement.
{"formula": "SnN2", "space_group": "Pa-3", "property": "orbital make-up of the electronic states", "method": {"name": "r²SCAN, with Löwdin's projections of the states", "program": "our DFT code", "known_error": "In our tests on 61 crystals, our DFT code and VASP agreed within 0.05 eV on a centre and 1 point on a share nine times in ten, but another choice of orbitals often changes a share by 10 to 60% of itself, and typically moves a centre by 0.1 eV, or by 0.3 for an early metal's d and 0.7 for a metal's p."}, "notes": ["Our DFT code projects the states on free atoms' orbitals, made orthogonal by Löwdin's method, and our own script averages over energy, so counts and shares are approximate.", "A shell's centre is the mean energy of the middle 80% of its filled states, over all its element's atoms, and its marks are the means around their 10% and 90% points. Its count includes its share of the bonds, so a formally empty shell has one too.", "What a shell has below the lowest energy that is counted, as in the 2s bands of N, O and F, is left out, so its count can be short.", "Energies are from the valence-band top, and states are counted down to −12 eV, or −17 for Sn 5s. A shell may have gaps between its marks, so its centre is a mean and needn't be a level. Weight in a distant band can pull a mark far out, and the centre too.", "The shares of the highest filled and the lowest empty state are means over any states that are degenerate with them. Those within 0.3 eV can differ, since a flatter band nearby can outweigh that state.", "The rest of the states lies in shells that aren't named, such as most elements' outer s, or in no orbital, as between the atoms.", "These states are calculated without spin–orbit coupling, which would split Sn 5p.", "The remaining notes are on the crystal's structure and ground state.", "The gap in r²SCAN is typically 20 to 30% too narrow, by our tests."], "values": {"filled_shells": {"Sn 5s": {"electrons_per_atom": 0.9, "centre_eV": -8.47, "lower_mark_eV": -13.6, "upper_mark_eV": -3.2}, "Sn 5p": {"electrons_per_atom": 1.1, "centre_eV": -5.31, "lower_mark_eV": -8.9, "upper_mark_eV": -1.8}, "N 2p": {"electrons_per_atom": 3.8, "centre_eV": -4.87, "lower_mark_eV": -8.7, "upper_mark_eV": -1.4}}, "shares_within_0.3_eV_of_the_valence_band_top_percent": {"N 2p": 94, "Sn 5p": 2, "the rest": 4}, "shares_within_0.3_eV_of_the_conduction_band_bottom_percent": {"Sn 5s": 35, "N 2p": 27, "Sn 5p": 8, "the rest": 31}, "shares_of_the_highest_filled_state_percent": {"N 2p": 96, "the rest": 4}, "shares_of_the_lowest_empty_state_percent": {"Sn 5s": 38, "N 2p": 23, "Sn 5p": 8, "the rest": 31}}, "structure": {"cell": {"a": 5.087}, "sites": [["Sn", "4a", 0, 0, 0], ["N", "8c", 0.4159, 0.4159, 0.4159]], "relaxed_in": "r²SCAN", "starting_structure": "a calculated one from the Open Quantum Materials Database"}, "ground_state": {"method": "r²SCAN", "program": "our DFT code", "energy_above_hull_meV_per_atom": 358, "magnetic_order": "none"}, "run_times": {"this_property": ["Our DFT code, r²SCAN single point with density of states (12 atoms, 5×5×5 k-mesh, 11×11×11 k-mesh for the density of states): 6 s on 16 vCPUs (AMD EPYC)."]}}